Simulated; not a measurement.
{"formula": "HfV2O7", "space_group": "Pa-3", "property": "point defect", "of": {"defect": "interstitial H"}, "method": {"name": "HSE06 supercell at one k-point, with the atoms held where r²SCAN left them after a search in PBEsol, and corrected for its size", "program": "VASP 6.6.1, with our DFT code for the band gap and the permittivities, and pydefect 0.10.1 for the correction", "known_error": "This sort of defect wasn't checked systematically, but donors' levels deeper than 0.1 eV were 0.3 eV from measured ones on average, and anion vacancies' 0.5 eV."}, "notes": ["Charges from +1 to −1 were calculated, in a supercell of 80 atoms whose images lie 12.6 Å apart. There, at one mean-value k-point, away from Γ, VASP relaxed twelve defect structures with PBEsol, and then, with r²SCAN, the best at each charge that the defect held. A relaxation stops, often at its first step in the second functional, once it is predicted to gain under 4 meV more in the first or 8 meV in the second, and that gain is counted. One that runs out of steps may have up to 50 meV left. The size correction (after Kumagai and Oba) uses a static permittivity of 14.4.", "Only its likeliest places were calculated, so a lower one may have been missed. Only the nearest neighbours are listed, so longer bonds may be left out.", "In such a compound of V, HSE06's gap may be too wide as well as too narrow, and the levels' depths err with it.", "The remaining notes are on the crystal's structure and ground state.", "In our tests on thirteen oxides of pentavalent V, the gap in r²SCAN was from 13% narrower than the measured one to 30% wider, and more often wider."], "caution": "Some of these results are doubtful; see the notes after them.", "values": {"host_band_gap_eV": 4.14, "stable_charges": [1, 0], "transition_levels": [{"charges": "+1/0", "above_valence_band_eV": 3.03, "below_conduction_band_eV": 1.12}]}, "structure": {"cell": {"a": 8.874}, "sites": [["Hf", "4a", 0, 0, 0], ["V", "8c", 0.3854, 0.3854, 0.3854], ["O", "4b", 0.5, 0.5, 0.5], ["O", "24d", 0.0634, 0.7039, 0.4078]], "relaxed_in": "r²SCAN", "starting_structure": "a calculated one from the Materials Project"}, "ground_state": {"method": "r²SCAN", "program": "our DFT code", "energy_above_hull_meV_per_atom": 0, "magnetic_order": "none"}, "notes_on_the_results": {"notes": ["VASP then ran HSE06 on two of the defect's structures and on the perfect cell, with the atoms held. Those are the states that were stable in r²SCAN or might become so, and the hybrid hasn't tested any other charge. The valence-band top is the perfect cell's highest level, moved by r²SCAN's step from its k-point to the true top, and the gap of 4.1 eV is HSE06's by our DFT code. These values leave out spin–orbit coupling, which hardly changes the ground state's gap.", "As the Fermi level rises through the gap, the defect's charge goes from +1 to 0. (+1/0) lies 3.03 eV above the valence-band top and 1.12 eV below the conduction-band bottom. No negative state was found to be stable in the gap.", "Counting from the valence-band top, the study from r²SCAN's energies, in the same gap, has (+1/0) at 3.34 eV.", "At a charge of +1, it has 1 O at 0.98 Å. At a charge of 0, with one unpaired electron and 83% of the atoms' spin on one V, it has 1 O at 0.97 Å.", "At a charge of 0, HSE06 leaves a force of 1.2 eV/Å, net of any in the perfect cell, on an atom, so that state might gain up to some tenths of an eV by relaxing."]}, "run_times": {"this_property": ["Our DFT code, HSE06 single point with band energies (40 atoms, 3×3×3 k-mesh, bands at 1 k-point): 2.8 min on 32 vCPUs (AMD EPYC).", "Our DFT code, r²SCAN single point with band energies (40 atoms, 32 k-points, bands at 4 k-points): 17 s on 4 vCPUs (AMD EPYC 9R45).", "Our DFT code, r²SCAN DFPT Γ-point phonons, permittivity and Born charges with their ground state (40 atoms, 3×3×3 k-mesh, further k-points of its own for the field's response): 12 min on 4 vCPUs (Intel Xeon Platinum 8259CL).", "pydefect, finite-size charge corrections, 13 runs: 2 to 4 s each on 4 vCPUs (AMD EPYC), summing to 29 s.", "Its runs, timed or not, include those on the perfect crystal, and the semilocal search for the defect's structures."]}}